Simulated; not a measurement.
{"material": "amorphous SiO₂/largely crystalline HfO₂ with an oxide layer of 50% Ce and 50% In", "family": "dipole layers between amorphous silica and largely crystalline hafnia", "design": {"dopant": "Ce", "codopant": "In", "share": 50}, "added_cations_1e14_per_cm2": {"Ce": 3.63, "In": 3.63}, "method": "Learned potentials made this structure. NEP89 quenched the two films, and PET-MAD relaxed them, and then, with every mass set to 25 u, melted the middle of the stack at 5000 K, held it at 3200 K for 4.5 ps, cooled it to 1400 K in 9 ps and then to 100 K, and relaxed it. r²SCAN at 500 eV (PAW, Γ point, dipole correction) then relaxed it for up to 12 steps, towards 0.12 eV/Å. Atoms tagged 0 stayed where the potentials put them, and those tagged 2 moved as one body. The undoped stacks' and crystalline oxides' values were calculated beforehand in the DFT code, with the same PAW files. A threshold shift is the vacuum step of a blank, which is the same stack with a layer of HfO₂, less this stack's.", "check_against_measurements": "This method missed its check: for six elements, differences between mean shifts were 0.32 V off, where 0.25 was allowed and predicting no change gives 0.44. That supports a large change's direction, and not its size. The other quantities are unchecked. No measured shift was compared for Ce. No measured shift was compared for In.", "limits": "There is no silicon channel, gate metal or fixed charge, and the layer was put at the interface by hand. The potentials have no explicit long-range electrostatics. PET-MAD's energies favour large dipoles more than r²SCAN's do, so it probably exaggerates differences between layers. The slab's free faces can set its gap. The melt's height is fixed by an assumed volume for each oxide, which the added thickness mostly repeats.", "note": "This is one small glass. Its step scatters from glass to glass by 0.6 to 1.2 V, depending on the layer, so only the mean of many is a prediction. A state's shares are as the DFT code divides it among the atoms, and another division would give other shares.", "zero_of_the_shifts": "The blank only adds HfO₂ to HfO₂, which should shift nothing, yet its vacuum step lies 0.26 ± 0.05 V from that of the stack with no layer, for an unknown cause. So the zero of these shifts is unsure by about that much, and those from the blank were mostly more negative than the measured ones.", "threshold_shift_of_all_cells_V": {"mean": -0.339, "standard_error": 0.061, "cells": 121, "mean_from_the_stack_with_no_layer": -0.083}, "r2SCAN": {"vacuum_step_hafnia_less_silica_eV": -2.076, "slab_gap_eV": 1.69, "highest_filled_state_shares": {"Si": 0.0, "O": 0.9, "Hf": 0.03, "Ce": 0.06, "In": 0.01}, "lowest_empty_state_shares": {"Si": 0.0, "O": 0.04, "Hf": 0.0, "Ce": 0.96, "In": 0.0}, "threshold_shift_V": -0.326, "largest_force_left_eV_per_angstrom": 0.096, "dopants": {"Ce": {"effective_coordination_number": 5.53, "oxygen_bond_angstrom": 2.252, "share_of_its_oxygens_on_Si": 0.1, "share_of_its_oxygens_on_Hf": 1.0}, "In": {"effective_coordination_number": 4.89, "oxygen_bond_angstrom": 2.145, "share_of_its_oxygens_on_Si": 0.24, "share_of_its_oxygens_on_Hf": 0.76}}, "Si_O_Si_bridges": 44, "oxygens_on_one_Si": 8, "O_O_bonds": 0}, "structure_from_the_learned_potentials": {"cell_angstrom": [10.5, 10.5, 29.0], "elements": "Si O O O O O Si Si Si O O Si O O O O Si O Si O O Si Si O O O Si O O Si O O Si Si O Si O Si O O Si Si Si O O O O O Si O O O O O O O O O Si O O O Si O Si O Si O O O Si O Hf Hf Hf O O O O O O O O O O O O Hf Hf Hf O O Hf Hf Hf O Hf Hf O Hf Hf O O O O O Hf O O O Hf Hf O Hf O O O Hf O Hf O O O O O O O O Hf O O O O O O Hf Hf Hf O Hf O O O O Ce O O O In O O O In O O O O O O In O O Ce Ce In Ce", "tags": "1110001011101001010110000001010001111000110010010101001010110110100101012222112221122111111211222121212111221111211122122111122222122121222111221111111111111111111111", "positions_angstrom": [[9.937, 6.263, 10.843], [9.528, 5.922, 12.361], [5.33, 9.532, 10.102], [1.648, 9.165, 5.54], [3.771, 7.743, 5.163], [7.476, 1.032, 5.804], [3.156, 0.729, 11.799], [8.667, 5.42, 8.217], [6.27, 7.149, 12.47], [1.623, 1.304, 11.908], [5.521, 3.451, 11.23], [5.131, 8.196, 5.95], [5.838, 5.187, 16.516], [7.151, 5.95, 8.097], [3.136, 3.356, 7.106], [3.932, 0.08, 16.482], [9.757, 3.975, 6.194], [5.745, 5.646, 12.53], [4.71, 3.02, 7.078], [3.917, 1.533, 10.634], [1.944, 4.099, 9.414], [0.182, 9.459, 6.156], [2.316, 7.725, 5.859], [6.136, 0.165, 7.826], [9.752, 8.157, 5.819], [8.655, 4.036, 7.383], [6.038, 0.501, 6.266], [3.101, 9.664, 11.454], [9.465, 2.635, 5.389], [1.938, 4.722, 10.942], [4.958, 1.707, 6.14], [1.26, 6.576, 5.44], [10.224, 6.617, 6.004], [4.261, 8.672, 10.919], [3.758, 1.068, 13.289], [5.284, 2.288, 10.151], [7.129, 7.391, 11.112], [5.891, 5.716, 7.108], [1.317, 1.88, 8.407], [0.708, 3.971, 6.911], [6.486, 10.352, 9.348], [4.691, 4.514, 12.137], [0.189, 0.71, 8.566], [9.818, 6.382, 7.576], [9.604, 7.835, 10.528], [0.458, 9.828, 7.732], [9.933, 0.17, 5.441], [6.552, 1.27, 10.145], [9.016, 1.282, 6.157], [1.404, 3.89, 12.214], [6.062, 6.858, 5.934], [10.491, 0.331, 10.127], [9.345, 1.273, 7.778], [4.539, 5.926, 7.999], [3.64, 7.623, 9.854], [2.402, 7.455, 7.469], [9.1, 5.327, 9.78], [9.585, 5.311, 5.266], [0.175, 0.504, 11.736], [3.491, 5.122, 11.241], [4.741, 8.423, 7.52], [4.935, 8.081, 12.281], [8.21, 0.369, 13.003], [5.104, 2.772, 8.622], [8.197, 8.573, 10.768], [5.697, 9.625, 5.443], [1.774, 3.389, 7.976], [1.029, 6.051, 10.719], [5.662, 4.224, 6.508], [7.599, 2.202, 18.198], [3.788, 7.325, 8.276], [7.82, 9.443, 9.448], [4.285, 4.542, 23.398], [7.785, 9.795, 23.416], [6.035, 1.878, 22.301], [7.785, 0.763, 22.023], [10.083, 9.942, 16.669], [9.533, 7.418, 20.077], [6.037, 8.5, 23.785], [4.286, 3.289, 21.813], [7.789, 8.544, 21.83], [0.362, 9.749, 12.718], [3.172, 6.466, 16.175], [6.033, 5.69, 23.83], [6.032, 0.444, 23.837], [2.626, 9.96, 19.464], [9.497, 2.105, 20.142], [0.429, 9.748, 14.752], [3.817, 8.538, 16.005], [2.568, 6.342, 18.173], [5.967, 2.082, 20.102], [4.285, 0.762, 22.016], [8.826, 6.102, 14.146], [0.696, 3.208, 19.65], [4.285, 9.797, 23.412], [0.785, 0.763, 22.016], [0.785, 4.544, 23.403], [7.843, 3.492, 19.757], [4.288, 8.542, 21.829], [4.214, 8.812, 19.752], [7.784, 4.542, 23.401], [9.257, 10.039, 19.318], [2.535, 0.446, 23.834], [5.5, 9.178, 15.05], [5.814, 9.969, 19.268], [0.893, 7.514, 17.951], [2.537, 7.132, 22.31], [9.532, 3.25, 23.776], [2.154, 8.844, 15.112], [1.291, 4.806, 18.458], [4.378, 3.398, 19.733], [6.053, 5.998, 18.433], [9.538, 8.503, 23.786], [5.253, 0.657, 14.637], [0.773, 1.741, 18.167], [7.19, 7.317, 13.815], [7.786, 6.018, 22.018], [9.534, 1.881, 22.305], [9.305, 5.42, 16.068], [9.537, 7.134, 22.311], [2.537, 5.691, 23.831], [7.431, 10.409, 17.143], [8.07, 9.584, 12.016], [2.667, 3.285, 15.703], [8.782, 10.365, 14.433], [2.536, 3.251, 23.768], [0.781, 3.29, 21.819], [9.536, 0.446, 23.837], [2.535, 1.88, 22.299], [7.785, 3.291, 21.816], [2.638, 7.315, 20.079], [9.535, 5.691, 23.831], [0.787, 6.015, 22.017], [9.602, 4.57, 19.791], [0.786, 8.541, 21.829], [5.886, 1.097, 18.044], [0.785, 9.797, 23.412], [6.036, 7.133, 22.309], [6.034, 3.248, 23.77], [9.35, 0.962, 17.716], [4.104, 5.122, 18.656], [6.121, 4.625, 19.959], [4.287, 6.016, 22.012], [2.535, 8.503, 23.783], [7.692, 3.616, 16.054], [4.187, 2.215, 18.123], [2.542, 2.594, 20.23], [7.75, 4.845, 18.154], [2.421, 1.556, 16.849], [4.248, 7.869, 17.946], [7.73, 4.444, 14.199], [9.611, 7.889, 14.959], [2.073, 2.715, 13.767], [9.358, 1.321, 12.297], [4.103, 3.933, 13.547], [5.95, 7.38, 20.105], [7.57, 7.491, 17.84], [9.263, 2.317, 16.23], [1.308, 1.081, 14.965], [7.652, 8.734, 19.644], [6.73, 0.934, 13.336], [5.901, 1.922, 15.991], [7.914, 8.836, 15.858], [9.661, 6.064, 18.145], [4.13, 4.696, 15.539], [0.7, 9.031, 19.564]]}, "structure_after_r2SCAN": {"cell_angstrom": [10.5, 10.5, 29.0], "elements": "Si O O O O O Si Si Si O O Si O O O O Si O Si O O Si Si O O O Si O O Si O O Si Si O Si O Si O O Si Si Si O O O O O Si O O O O O O O O O Si O O O Si O Si O Si O O O Si O Hf Hf Hf O O O O O O O O O O O O Hf Hf Hf O O Hf Hf Hf O Hf Hf O Hf Hf O O O O O Hf O O O Hf Hf O Hf O O O Hf O Hf O O O O O O O O Hf O O O O O O Hf Hf Hf O Hf O O O O Ce O O O In O O O In O O O O O O In O O Ce Ce In Ce", "tags": "1110001011101001010110000001010001111000110010010101001010110110100101012222112221122111111211222121212111221111211122122111122222122121222111221111111111111111111111", "positions_angstrom": [[10.001, 6.355, 10.74], [9.699, 6.058, 12.288], [5.295, 9.592, 10.085], [1.648, 9.165, 5.54], [3.771, 7.743, 5.163], [7.476, 1.032, 5.804], [3.077, 0.803, 11.696], [8.667, 5.42, 8.217], [6.216, 7.217, 12.39], [1.556, 1.408, 11.78], [5.55, 3.506, 11.194], [5.131, 8.196, 5.95], [5.62, 5.507, 16.132], [7.151, 5.95, 8.097], [3.136, 3.356, 7.106], [3.945, 0.239, 16.261], [9.757, 3.975, 6.194], [5.658, 5.734, 12.491], [4.71, 3.02, 7.078], [3.907, 1.599, 10.587], [1.928, 4.14, 9.37], [0.182, 9.459, 6.156], [2.316, 7.725, 5.859], [6.136, 0.165, 7.826], [9.752, 8.157, 5.819], [8.655, 4.036, 7.383], [6.038, 0.501, 6.266], [3.028, 9.732, 11.374], [9.465, 2.635, 5.389], [1.936, 4.83, 10.843], [4.958, 1.707, 6.14], [1.26, 6.576, 5.44], [10.224, 6.617, 6.004], [4.206, 8.74, 10.872], [3.637, 1.148, 13.19], [5.302, 2.321, 10.142], [7.107, 7.436, 11.052], [5.891, 5.716, 7.108], [1.317, 1.88, 8.407], [0.708, 3.971, 6.911], [6.472, 10.384, 9.34], [4.668, 4.561, 12.055], [0.189, 0.71, 8.566], [9.818, 6.382, 7.576], [9.592, 7.904, 10.44], [0.458, 9.828, 7.732], [9.933, 0.17, 5.441], [6.561, 1.293, 10.154], [9.016, 1.282, 6.157], [1.328, 4.035, 12.097], [6.062, 6.858, 5.934], [10.444, 0.305, 10.095], [9.345, 1.273, 7.778], [4.539, 5.926, 7.999], [3.624, 7.648, 9.844], [2.402, 7.455, 7.469], [9.127, 5.355, 9.776], [9.585, 5.311, 5.266], [0.126, 0.576, 11.671], [3.498, 5.164, 11.129], [4.741, 8.423, 7.52], [4.884, 8.153, 12.23], [8.152, 0.494, 12.851], [5.104, 2.772, 8.622], [8.18, 8.614, 10.699], [5.697, 9.625, 5.443], [1.774, 3.389, 7.976], [1.093, 6.191, 10.56], [5.662, 4.224, 6.508], [7.33, 2.477, 17.835], [3.788, 7.325, 8.276], [7.792, 9.462, 9.381], [3.986, 4.836, 23.0], [7.486, 10.089, 23.018], [5.735, 2.172, 21.904], [7.486, 1.057, 21.626], [9.978, 10.138, 16.621], [9.249, 7.704, 19.683], [5.737, 8.794, 23.388], [3.987, 3.583, 21.416], [7.489, 8.838, 21.433], [0.303, 9.842, 12.667], [2.943, 6.662, 15.835], [5.733, 5.984, 23.433], [5.732, 0.738, 23.44], [2.387, 10.205, 18.845], [9.201, 2.375, 19.721], [0.288, 9.873, 14.696], [3.762, 8.676, 15.695], [2.299, 6.579, 17.798], [5.688, 2.348, 19.722], [3.986, 1.056, 21.618], [8.855, 6.257, 13.988], [0.424, 3.483, 19.277], [3.985, 10.09, 23.015], [0.485, 1.057, 21.619], [0.485, 4.838, 23.006], [7.554, 3.785, 19.371], [3.988, 8.836, 21.432], [3.929, 9.058, 19.36], [7.484, 4.836, 23.004], [8.965, 10.33, 19.071], [2.235, 0.74, 23.436], [5.442, 9.33, 14.76], [5.55, 10.211, 18.95], [0.637, 7.748, 17.599], [2.237, 7.426, 21.913], [9.232, 3.544, 23.379], [2.063, 9.064, 14.976], [1.022, 5.078, 18.131], [4.095, 3.65, 19.355], [5.764, 6.254, 18.065], [9.238, 8.797, 23.389], [5.168, 0.843, 14.44], [0.518, 1.992, 17.859], [7.172, 7.44, 13.699], [7.486, 6.312, 21.62], [9.235, 2.175, 21.908], [9.254, 5.474, 15.83], [9.237, 7.427, 21.914], [2.237, 5.985, 23.433], [7.188, 10.66, 16.822], [8.042, 9.662, 11.923], [2.408, 3.467, 15.548], [8.708, 10.503, 14.297], [2.237, 3.545, 23.371], [0.481, 3.584, 21.422], [9.237, 0.74, 23.44], [2.236, 2.173, 21.902], [7.485, 3.584, 21.418], [2.385, 7.592, 19.686], [9.235, 5.985, 23.434], [0.487, 6.309, 21.62], [9.319, 4.839, 19.452], [0.486, 8.835, 21.432], [5.637, 1.322, 17.717], [0.486, 10.091, 23.014], [5.736, 7.427, 21.912], [5.734, 3.542, 23.373], [9.091, 1.258, 17.445], [3.822, 5.319, 18.224], [5.816, 4.89, 19.588], [3.987, 6.309, 21.615], [2.236, 8.797, 23.386], [7.476, 3.819, 15.718], [3.935, 2.438, 17.775], [2.26, 2.838, 19.844], [7.477, 5.123, 17.79], [2.251, 1.66, 16.658], [4.106, 8.009, 17.612], [7.709, 4.66, 13.884], [9.511, 8.035, 14.928], [1.914, 2.835, 13.629], [9.319, 1.435, 12.18], [4.029, 3.944, 13.42], [5.672, 7.639, 19.743], [7.305, 7.744, 17.489], [9.009, 2.441, 15.866], [1.175, 1.205, 14.825], [7.37, 9.001, 19.277], [6.681, 1.074, 13.174], [5.673, 2.248, 15.696], [7.688, 8.996, 15.592], [9.408, 6.314, 17.818], [3.892, 4.831, 15.346], [0.395, 9.331, 19.099]]}, "run_times": ["melt and quench of 2 cells with the learned potential PET-MAD, 64 runs (166 atoms): 2,064 to 6,425 s each on 4 vCPUs (AMD EPYC, Intel Xeon).", "r²SCAN relaxation, 127 runs (166 atoms): 439 to 4,465 s each on 16 vCPUs (AMD EPYC, Intel Xeon).", "HSE06 single point, 4 runs (166 atoms): 802 to 1,595 s each on 16 vCPUs (AMD EPYC, Intel Xeon).", "r²SCAN relaxation, with no result as it passed its time limit: 21,604 s on 16 vCPUs (AMD EPYC)."]}